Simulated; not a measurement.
{"formula": "In2CrSnBr6", "space_group": "P-1", "property": "Bader charges", "method": {"name": "r²SCAN+U+rVV10 (U = 1 eV on Cr), with Bader's analysis of the density", "program": "our DFT code", "known_error": "In our tests on over 100 crystals, our DFT code's and VASP's mean charges of an element differed by 0.01 e in the median, and by about 0.3 e at most, in perchlorates, where our DFT code's match a calculation with all the electrons."}, "notes": ["A Bader charge is not an oxidation state: in a salt it's usually smaller, and in an alloy it also counts how the atoms share the space.", "Our own script averages the atoms' charges, and gives any maximum of the density on a bond between two like atoms of a non-metal or metalloid to those atoms.", "The values leave out spin–orbit coupling.", "The remaining notes are on the crystal's structure and ground state.", "In our tests on five chlorides and bromides, the gap in r²SCAN with a U was up to 1.5 eV too narrow.", "r²SCAN+U+rVV10 can choose the wrong magnetic order, or give one to a crystal that really has none.", "With a U, an order of the d orbitals can distort a crystal far more than it really does."], "caution": "The crystal's structure or ground state is in some doubt; see the notes after the results.", "values": {"mean_charges_e": {"In": 0.75, "Cr": 1.25, "Sn": 1.17, "Br": -0.65}, "mean_basin_volumes_Å3": {"In": 30.7, "Cr": 14.0, "Sn": 25.2, "Br": 35.3}}, "structure": {"cell": {"a": 7.195, "b": 7.682, "c": 12.603, "alpha": 98.8, "beta": 95.37, "gamma": 113.04}, "sites": [["In", "2i", 0.0964, 0.2817, 0.4113], ["In", "2i", 0.3735, 0.7812, 0.142], ["Cr", "1a", 0, 0, 0], ["Cr", "1f", 0.5, 0, 0.5], ["Sn", "2i", 0.3323, 0.5229, 0.7836], ["Br", "2i", 0.0663, 0.6539, 0.3223], ["Br", "2i", 0.2128, 0.0931, 0.1853], ["Br", "2i", 0.213, 0.3355, 0.9676], ["Br", "2i", 0.2574, 0.8225, 0.8876], ["Br", "2i", 0.2963, 0.1232, 0.6162], ["Br", "2i", 0.394, 0.6966, 0.579]], "relaxed_in": "r²SCAN+U+rVV10 (U = 1 eV on Cr)", "starting_structure": "a calculated one from the Alexandria database"}, "ground_state": {"method": "r²SCAN+U+rVV10", "program": "our DFT code", "energy_above_hull_meV_per_atom": 52, "magnetic_order": "ferrimagnetic", "kind_of_order_is_decided_in_this_method": false}, "notes_on_the_results": {"notes": ["The remaining notes are on the crystal's structure and ground state.", "The crystal's relaxation began in space group R-3 with 10 atoms in the primitive cell, and didn't keep that symmetry.", "The magnetic order is undecided, since a start with parallel spins from this structure ends lower. Its opposed Cr moments are equal, as in an antiferromagnet, and it counts as ferrimagnetic only because no symmetry relates their sites.", "Against the structure on which the magnetic orders were first compared, the lowest one's relaxation strains the crystal by up to 10.6% and shifts atoms by up to 1.16 Å.", "Relaxed from the crystal's structure, a start with parallel spins ends as low or lower, so the magnetic order is in doubt."]}, "run_times": {"this_property": ["Our DFT code, r²SCAN+U+rVV10 single point with Bader charges (20 atoms, 80 k-points, spin-polarised): 1.9 min on 16 vCPUs (Intel Xeon)."]}}